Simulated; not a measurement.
{"formula": "CeInCl4", "space_group": "C2/c", "property": "refractive index and optical absorption", "method": {"name": "r²SCAN+U by independent particles, moved to HSE06's gap, without excitons, local fields, phonons or spin–orbit coupling", "program": "dft", "known_error": "We have no test on magnets, and in our tests on 54 other crystals with direct gaps over 1.2 eV, it missed the refractive index measured below the gap by 3% on average."}, "notes": ["In a magnet one shift for all transitions is crude, and those within an ion's own shell, which colour many such crystals, are missing. r²SCAN+U misplaces the f levels of Ce, so the transitions from or to them are unreliable.", "Spin–orbit coupling, which is left out, splits a partly filled f shell, and may change the gap and this spectrum markedly.", "The onsets share the error of HSE06's gap. We have no test on such magnets, and in our tests on 44 magnetic insulators of 3d metals HSE06 missed the measured gap by 0.7 eV on average.", "Coordinates of k are in the reciprocal axes of the conventional cell.", "The remaining notes are on the crystal's structure and ground state.", "In our tests on UO₂, CeO₂ and CeF₃, the gap in r²SCAN+U was about 1 to 3 eV too narrow (against the measured gaps in Chen and Kaltsoyannis, J. Phys. Chem. C 126, 11426, 2022; Lukens et al., Chemical Science, 2023; and Itoh et al., Journal of Luminescence, 2009).", "r²SCAN+U can choose the wrong magnetic order, or give one to a crystal that really has none."], "caution": "The crystal's structure or ground state is in some doubt; see the notes after the results.", "values": {"refractive_index_at_long_wavelengths": 1.76, "electronic_permittivity": 3.09, "refractive_index_at_589_nm": 1.79, "refractive_index_at_589_nm_by_polarisation": {"nearly perpendicular to the ab plane": 1.77, "along b": 1.78, "at 4° from a": 1.81}, "birefringence_at_long_wavelengths": 0.038, "birefringence_at_589_nm": 0.042, "abbe_number": 34, "onset_of_direct_absorption_at_1_per_μm_eV": 4.62, "onset_above_band_gap_eV": 0.55, "onset_of_direct_absorption_at_10_per_μm_eV": 6.01, "direct_absorption_at_589_nm_per_μm": 0, "efficiency_of_an_ideal_solar_cell_0.5_μm_thick_by_direct_absorption_percent": 0.0}, "structure": {"cell": {"a": 16.633, "b": 6.813, "c": 7.367, "beta": 107.57}, "sites": [["Ce", "4c", 0.25, 0.25, 0], ["In", "4e", 0, 0.2371, 0.25], ["Cl", "8f", 0.0963, 0.0892, 0.9689], ["Cl", "8f", 0.1882, 0.417, 0.6376]], "relaxed_in": "r²SCAN+U (U = 1 eV on Ce)", "starting_structure": "a calculated one from the Alexandria database"}, "ground_state": {"method": "r²SCAN+U", "program": "dft", "energy_above_hull_meV_per_atom": 50, "magnetic_order": "antiferromagnetic", "kind_of_order_is_decided_in_this_method": false}, "notes_on_the_results": {"notes": ["Every transition is moved up by 2.01 eV, which makes the least direct gap 4.14 eV, as in HSE06. The band gap in HSE06 is 4.07 eV, and without phonons nothing is absorbed between the two.", "The transition across r²SCAN+U's least direct gap, at the zone-boundary point k = (0.5, 0.5, 0), is forbidden or nearly so: its Kane energy 2|p|²/m is under 0.01 eV. No transition at that point up to 3.0 eV higher has a mean Kane energy of 1 eV.", "Direct absorption that is under 1 per μm, but can still matter in a thick piece, begins at the least direct gap of 4.14 eV.", "Some polarisation reaches 1 per μm at 4.60 eV, and at 5.33 eV all of them do, a spread of 0.73 eV. The first polarisation lies at 5° from a and the last along c, 76° apart. In between, the strongest absorption falls back to 0.83 per μm, at 4.90 eV.", "Up to 11 eV, the mean ε₂, smoothed by 0.1 eV, has peaks of 3.7 at 7.1 eV and 5.3 at 8.3 eV.", "The remaining notes are on the crystal's structure and ground state.", "The magnetic order is undecided, since the lowest states are too close to rank with confidence.", "The gap depends on the order: in r²SCAN+U and on the same k-points, another state, with a net moment of 1.0 μB per formula unit, has a gap that is 0.08 eV narrower."]}, "run_times": {"this_property": ["HSE06 single point with band energies (12 atoms, 16 k-points, bands at 3 k-points, spin-polarised): 12 min on 16 vCPUs (AMD EPYC).", "r²SCAN+U single point with independent-particle optics, 2 runs (12 atoms, 100 k-points, spin-polarised): 56 s (1 k-point for the optics, 48 empty bands) and 26 min (93 empty bands, k·p interpolation between the k-points) on 16 vCPUs.", "Together these used 11 vCPU-hours."]}}